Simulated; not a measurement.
{"formula": "Mg2Rh5AlB2", "space_group": "P4/mbm", "property": "vacancy", "of": {"defect": "B vacancy", "charge": 0}, "method": {"name": "r²SCAN supercell, relaxed in a fixed cell", "program": "dft", "known_error": "In 25 pure metals the vacancy's energy was 0.3 eV from the measured one on average and up to 1.1 eV off; no alloy or metallic compound was checked, and of magnetic compounds only two oxides, whose O vacancies were 0.3 and 0.9 eV too high."}, "notes": ["It is in a supercell of 80 atoms that repeats every 11.0 Å.", "In the compound the chemical potential of B is at most its element's, and wherever it is lower, the vacancy costs less by as much."], "values": {"formation_energy_with_its_atom_put_in_its_element_eV": 1.87, "the_same_with_no_atom_moved_eV": 2.05, "element_as": "α-rhombohedral B (space group R-3m)", "change_of_net_moment_muB": 0.0}, "structure": {"cell": {"a": 9.324, "c": 2.907}, "sites": [["Mg", "4g", 0.1762, 0.6762, 0], ["Rh", "2c", 0, 0.5, 0.5], ["Rh", "8j", 0.0708, 0.2149, 0.5], ["Al", "2a", 0, 0, 0], ["B", "4g", 0.3739, 0.8739, 0]], "relaxed_in": "r²SCAN", "starting_structure": "a calculated one from the Materials Cloud three-dimensional crystals database, as copied in the data set Massive Atomic Diversity"}, "ground_state": {"method": "r²SCAN", "program": "dft", "energy_above_hull_meV_per_atom": 0, "magnetic_order": "none"}, "notes_on_the_results": {"notes": ["Relaxing moves the nearest atoms: 6 Rh by under 0.01 Å.", "A learned potential (PET-OMat) gave DFT its first guess, and found no other low minimum by pushing the atoms around this vacancy."]}, "run_times": {"this_property": ["The learned potential PET-OMat, relaxations of a supercell with a vacancy (79 atoms, 1 defect position): 23 s on 16 vCPUs (AMD EPYC).", "r²SCAN relaxation in a fixed cell, 2 runs (3×3×3 k-mesh, 4 steps): 53 s (80 atoms) and 60 s (79 atoms) on 16 vCPUs (AMD EPYC).", "r²SCAN single point, 5 runs: from 18 s (20 atoms, 768 k-points) to 2.9 min (79 atoms, 192 k-points) on 16 vCPUs (AMD EPYC), summing to 7.2 min.", "r²SCAN single point (20 atoms, 108 k-points): 12 s on 4 vCPUs (AMD EPYC).", "Together these used 2.5 vCPU-hours.", "Its runs, timed or not, include those on the perfect crystal, but not any shared ones behind its element's energy."]}}